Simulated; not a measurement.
{"formula": "BaPd2AgIn4", "space_group": "R-3m", "property": "plasma frequency and Fermi velocity", "method": {"name": "r²SCAN", "program": "The DFT code and BoltzTraP2 26.3.1", "known_error": "In our tests on 28 metals, its plasma frequencies missed the measured ones by 13% in the median and were mostly too high, most of all in the magnets Fe and FeSn, at 1.7 and 2.6 times the measured."}, "notes": ["BoltzTraP2 interpolated the bands from 968 irreducible k-points. The sums over the Fermi surface are at 300 K, without spin–orbit coupling. The plasma frequency is Drude's, unscreened. All electrons are taken to have one mean free path λ, which isn't calculated. Correlations that make electrons heavier are left out."], "structure": {"cell": {"a": 4.638, "c": 31.096}, "sites": [["Ba", "3a", 0, 0, 0], ["Pd", "6c", 0, 0, 0.2247], ["Ag", "3b", 0, 0, 0.5], ["In", "6c", 0, 0, 0.1302], ["In", "6c", 0, 0, 0.4076]], "relaxed_in": "r²SCAN", "starting_structure": "a calculated one from the Alexandria database"}, "values": {"plasma_frequency_eV": 5.06, "rms_fermi_velocity_1e5_m_per_s": 7.52, "resistivity_times_mean_free_path_1e-16_ohm_m2": 15.3, "lowest_plasma_frequency_eV": 2.8, "highest_plasma_frequency_eV": 5.87, "resistivity_times_mean_free_path_along_best_axis_1e-16_ohm_m2": 11.8, "resistivity_times_mean_free_path_along_worst_axis_1e-16_ohm_m2": 36.7}, "ground_state": {"method": "r²SCAN", "program": "dft", "energy_above_hull_meV_per_atom": 79, "magnetic_order": "none"}, "notes_on_the_results": {"notes": ["The plasma frequency is 5.87 eV in the ab plane and 2.80 along c, with a root mean square of 5.06. On their own k-mesh, these sums have 0.42 states per eV and atom at the Fermi level.", "The resistivity times λ is 11.8 × 10⁻¹⁶ Ω m² in the ab plane and 36.7 along c, with a harmonic mean of 15.3."]}, "run_times": {"this_property": ["r²SCAN single point with band energies (8 atoms, 338 k-points, bands at 50 k-points): 38 s on 4 vCPUs (Intel Xeon).", "r²SCAN single point with band energies, 6 runs (8 atoms, 338 k-points): from 12 s (bands at 320 k-points) to 43 s (bands at 968 k-points) on 16 vCPUs, summing to 2.6 min.", "BoltzTraP2, band interpolation and Boltzmann transport, 4 runs (8 atoms, 6 bands): from 7 s (306 irreducible k-points) to 13 s (968 irreducible k-points) on 4 vCPUs (AMD EPYC), summing to 36 s.", "Together these used 47 vCPU-minutes."]}}